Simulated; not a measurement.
{"formula": "ZrTiGe", "space_group": "P-62m", "property": "plasma frequency and Fermi velocity", "method": {"name": "r²SCAN", "program": "The DFT code and BoltzTraP2 26.3.1", "known_error": "In our tests on 28 metals, its plasma frequencies missed the measured ones by 13% in the median and were mostly too high, most of all in the magnets Fe and FeSn, at 1.7 and 2.6 times the measured."}, "notes": ["BoltzTraP2 interpolated the bands from 273 irreducible k-points. The sums over the Fermi surface are at 300 K, without spin–orbit coupling. The plasma frequency is Drude's, unscreened. All electrons are taken to have one mean free path λ, which isn't calculated. Correlations that make electrons heavier are left out."], "structure": {"cell": {"a": 7.097, "c": 3.738}, "sites": [["Zr", "3f", 0.4058, 0, 0], ["Ti", "3g", 0.7514, 0, 0.5], ["Ge", "1a", 0, 0, 0], ["Ge", "2d", "1/3", "2/3", 0.5]], "relaxed_in": "r²SCAN", "starting_structure": "a calculated one from the Open Quantum Materials Database"}, "values": {"plasma_frequency_eV": 2.6, "rms_fermi_velocity_1e5_m_per_s": 2.93, "resistivity_times_mean_free_path_1e-16_ohm_m2": 22.6, "lowest_plasma_frequency_eV": 1.73, "highest_plasma_frequency_eV": 3.77, "resistivity_times_mean_free_path_along_best_axis_1e-16_ohm_m2": 10.5, "resistivity_times_mean_free_path_along_worst_axis_1e-16_ohm_m2": 53.4}, "ground_state": {"method": "r²SCAN", "program": "dft", "energy_above_hull_meV_per_atom": 8, "magnetic_order": "none"}, "notes_on_the_results": {"notes": ["The plasma frequency is 1.73 eV in the ab plane and 3.77 along c, with a root mean square of 2.60. On their own k-mesh, these sums have 0.54 states per eV and atom at the Fermi level.", "The resistivity times λ is 53.4 × 10⁻¹⁶ Ω m² in the ab plane and 10.5 along c, with a harmonic mean of 22.6.", "The remaining notes are on the crystal's structure and ground state.", "The crystal lies 8 meV per atom above another structure of this formula, one from our own calculations in space group P4/nmm."]}, "run_times": {"this_property": ["r²SCAN single point with band energies (9 atoms, 396 k-points, bands at 56 k-points): 24 s on 4 vCPUs (AMD EPYC).", "r²SCAN single point with band energies, 4 runs (9 atoms, 396 k-points): from 13 s (bands at 140 k-points) to 22 s (bands at 320 k-points) on 16 vCPUs (AMD EPYC), summing to 72 s.", "BoltzTraP2, band interpolation and Boltzmann transport, 3 runs (9 atoms, 8 bands): from 3 s (56 irreducible k-points) to 4 s (140 irreducible k-points) on 4 vCPUs (AMD EPYC), summing to 10 s.", "Together these used 21 vCPU-minutes."]}}